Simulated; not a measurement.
{"film": "amorphous In–Zn oxide (In:Zn = 2:1)", "defect": "one H in an oxygen vacancy", "series": "Single H atoms in oxygen vacancies in amorphous In–Zn oxide (In:Zn = 2:1), from site to site", "method": "Plane-wave PAW DFT in our DFT code, at the one k-point (¼, ¼, ¼) and at the film's own fixed lattice. r²SCAN found the structures, with the middle of a smooth cutoff at 330 eV in the searches and then at 540 eV. HSE06, DD-PBE0 and HISS are single points at those structures, at 510 eV. DD-PBE0 has 1/ε∞ = 0.246 of exact exchange, by the film's calculated ε∞, and HISS is a double range-separated hybrid. An even number of electrons was relaxed without spin, and then tested for a lower magnetic state in r²SCAN, but in the hybrids only at saddles with a narrow gap. \"HSE06, relaxed\" is no single point, but has each structure converged again in HSE06. At each charge DFT relaxed starting structures about the site, and for a full shell that stayed there a learned potential proposed more. The lowest form at the site was taken, which needn't be the lowest in the cell. Where hops were searched, it then settled, step by step, into any lower minimum that it reaches with its electrons kept, either over less than 0.2 eV or, if that minimum is no hop away, by a way no higher than its lowest hop. Values are for the settled form unless they say otherwise. Only forms with the H on metal were searched, and a hydroxyl beside trapped electrons may lie lower. Further electrons count as the defect's if a metal within 4.2 Å of the H has a good share of them, so their trap may be a new bond beside it. Some starts at −1 moved metals or an O by 1 to 3 Å to make room for one, and how fast such a form arises is unknown. The learned potential followed up only the first round of those starts, and only where that gave a new or lower form. A formation energy has the Fermi level at the conduction edge, counts O from ½O₂ and H from ½H₂ at rest, and has Kumagai and Oba's correction for a charge's images. A level (q/q′) is the Fermi level at which those charges tie. Levels are counted from the same method's conduction edge in the perfect cell, with its atoms at rest, so a negative one is in the gap and a positive one in the band. That edge is at Γ, from a 2×2×2 mesh. Electrons that spread over more than a quarter of the atoms are the band's, and give no value. Atoms' shares and charges, lengths and harmonic wavenumbers are r²SCAN's. A free energy adds the ideal gas and three modes for each atom that comes or goes, and no other change in the film's vibrations or edges. To see whether the glass itself had relaxed, each full shell's form was undone, with any missing O put back in the best of up to 25 holes. A form one hop away wasn't, and may include such a gain. It's the end of one of the lowest few hops, and others may end lower. In, Ga and Zn count as bonded to O within 2.65, 2.35 and 2.5 Å, and to H within 2.45, 2.2 and 2.25. A bond to O is broken or made if it passes that by 0.15 Å on both sides. Coordinates are in Å from the O, the vacant site, the H or the middle of two H.", "film's_making": "The film is modelled by 8 cubic, periodic and stoichiometric cells of 168 atoms, with no surface and no hydrogen of their own. A learned potential cooled each from a melt, at 30 K/ps from 1,900 to 700 K, at no pressure. Most compositions were cooled more slowly, but those like this one then tend to crystallise. r²SCAN relaxed the cells to zero pressure, though a cube keeps a shear stress of about 1 GPa, and aged them: it put a vacancy (neutral, and +2) or a proton at each O, or a hydride beside each metal atom, relaxed, undid that and relaxed again, and kept any form that was over 0.04 eV lower with no O–O or metal–metal bond. A wider search can still find lower ones. A sputtered or ALD film isn't made so, and its structure may differ.", "known_errors": "At 34 sites r²SCAN's search was repeated with twice the effort and another seed. Of their 60 forms, 49 kept their energy within 0.05 eV. Seven came out lower, by up to 0.4 eV (about 30% of r²SCAN's gap), and four higher, by up to 0.75. Forms in five compositions were relaxed again in cells eight times as large, in r²SCAN at the lower cutoff and with no new search. Some bare vacancies then gave their electrons to the band, and fell by 0.4 to 1.5 eV (30% of r²SCAN's gap or more), so the small cell can hold forms that a film wouldn't. They were all three neutral ones whose filled level lay within 0.3 eV of the conduction edge, three of 13 from there to 0.7, and seven of nine at +1 within 0.6, but none of 13 deeper forms. With electrons kept at the defect, 39 levels moved by 0.05 eV (root mean square; 4% of that gap), and 81 formation energies by 0.06, but 20 others, in which more than five atoms move over 0.5 Å, by 0.18 (15%). At the same structures, 16 r²SCAN levels differed in VASP by 0.04 eV, and 40 formation energies by 0.07 (root mean squares; 3 and 5% of the gap). From each method's conduction edge, 29 levels lay on average 0.57 eV higher in r²SCAN than in the RPA with G₀W₀'s edge, and 0.40 higher in HSE06 (19 and 14% of G₀W₀'s gap). DD-PBE0's and HISS's differed from the RPA's by 2 and 5% of it (root mean squares), though their gaps are 17% wider. Those tests were made before starts that rearrange the film were added at −1. With about twice the starts, that form's energy then stayed within 0.05 eV at 11 of 16 sites, fell at two, by up to 0.7 eV (about half of r²SCAN's gap), and rose at three, by up to 0.5. In cells eight times as large, 20 forms with two electrons trapped beside one H were relaxed again too. Five of the nine whose filled level lay over r²SCAN's conduction edge or within 0.3 eV of it gave them to the band, but none of 11 deeper ones. With their electrons kept, their levels moved by 0.05 eV (root mean square; 3% of r²SCAN's gap). ", "lab_check": "We found no measured thermodynamic level or formation energy of this defect in an amorphous film, so those and their trends with composition are unchecked. In crystalline ZnO, r²SCAN makes H on an O site a shallow donor, as is observed. Five of hydrogen's harmonic wavenumbers in crystalline ZnO and In₂O₃ were 5.3% from measured ones in r²SCAN (root mean square, with the stretches' anharmonicity taken out), which just misses our bar of 5%. This defect's two were 8% low and 5% high. HSE06's gap of amorphous InGaZnO₄ is 21% under measured ones, and DD-PBE0's and HISS's are 8 to 9% over.", "cell": {"atoms": "In48 Zn24 O96", "side_Å": 13.03, "film's_density_g/cm³": 6.48}, "site": "cell 3, site 156 (In3Zn), an O that was chosen at random, apart from its cell's others", "that_O_in_the_perfect_film": {"its_metals_(and_how_many_O_each_has)": "In at 2.10 Å (5 O), Zn at 2.12 Å (5 O), In at 2.18 Å (5 O), In at 2.19 Å (6 O)", "Bader_charge_e": -1.29, "electron's_potential_energy_over_the_mean_at_O_eV": -0.15, "atoms_within_3.5_Å_xyz": "O 0.00 0.00 0.00; In 0.53 1.87 -0.79; Zn -1.69 -1.22 0.36; In 0.69 -1.13 -1.73; In 0.73 -0.16 2.06; O 2.09 0.49 -1.77; O -0.67 -2.54 -0.96; O -0.98 -1.63 2.25; O -2.78 0.17 1.14; O -0.98 2.97 0.23; O -0.49 1.40 2.80; Zn -2.63 1.95 0.50; O 2.49 1.10 1.91; O -2.64 -0.52 -2.13"}, "cell's_gap_eV": {"r²SCAN": 0.89, "HSE06": 1.87, "DD-PBE0": 2.52, "HISS": 2.75, "HSE06, relaxed": 1.94}, "calculated_static_permittivity_in_the_correction": 14.2, "charges": [{"charge": "+1", "starting_structures": "27", "hydrogen_is": "H on metal", "hydrogen": [{"nearest_O_Å": 2.668, "its_metals": "In at 1.89 Å (4 O), In at 2.08 Å (5 O)", "Bader_charge_e": -0.45}], "from_the_chosen_site_Å": 0.34, "film's_change": {"furthest_move": "O by 0.54 Å", "move_over_0.5_Å": "1 O", "bonds_broken": "1 In–O", "bonds_made": "1 In–O"}, "atoms_within_3.5_Å_xyz": "H 0.00 0.00 0.00; In 0.49 1.49 -1.05; In 0.78 -0.41 1.89; Zn -1.72 -1.60 0.18; O 1.96 0.02 -1.81; O -2.70 -0.11 0.90; O -0.96 2.68 0.00; O -0.45 1.14 2.59; O -0.88 -1.88 2.00; O -0.61 -2.67 -1.13; In 0.82 -1.71 -2.33; Zn -2.63 1.68 0.27; O 2.54 0.82 1.71", "H's_wavenumbers_cm⁻¹": [1258, 752, 666], "formation_energy_eV": {"r²SCAN": 2.57, "HSE06": 2.52, "DD-PBE0": 2.81, "HISS": 3.11, "HSE06, relaxed": 2.56}, "of_which_the_images'_correction_in_r²SCAN_eV": 0.07, "a_lower_form_one_hop_away": {"hop": "from H on metal to a hydroxyl", "barrier_in_r²SCAN_eV": 1.5, "formation_energy_eV": {"r²SCAN": 2.41, "HSE06": 2.24, "DD-PBE0": 2.56, "HISS": 2.92, "HSE06, relaxed": 2.25}}, "to_add_for_a_free_energy_eV": {"for its O, against 0.2 bar of O₂": {"100 °C": -0.39}, "for its H, against 0.05 bar of H₂": {"100 °C": 0.28, "250 °C": 0.4}, "note": "Those two gases can't be in equilibrium together. In H₂, water sets a far lower potential for O, which wasn't calculated."}}, {"charge": "0", "starting_structures": "6, of which 5 gave electrons to the conduction band", "hydrogen_is": "H on metal", "hydrogen": [{"nearest_O_Å": 2.746, "its_metals": "In at 1.95 Å (5 O), In at 2.10 Å (4 O)", "Bader_charge_e": -0.49}], "trapped_electrons": {"of_the_highest_filled_level": "In with 3 O has 23% (and gains 0.55 e), Zn with 3 O has 11% (and gains 0.17 e)", "closest_of_those_metals": "In–Zn at 2.97 Å, against 3.42 in the perfect film"}, "from_the_chosen_site_Å": 0.5, "film's_change": {"furthest_move": "O by 2.61 Å", "move_over_0.5_Å": "5 O and 2 In", "bonds_broken": "4 In–O and 2 Zn–O", "bonds_made": "2 In–O"}, "trapped_electrons'_Kohn–Sham_level_eV": {"r²SCAN": -0.73, "HSE06": -1.42, "DD-PBE0": -2.05, "HISS": -2.13, "HSE06, relaxed": -1.29}, "formation_energy_eV": {"r²SCAN": 6.69, "HSE06": 6.61, "DD-PBE0": 6.62, "HISS": 7.04, "HSE06, relaxed": 6.57}}, {"charge": "−1", "starting_structures": "119, of which 93 gave electrons to the conduction band and 5 trapped their charge elsewhere in the film", "hydrogen_is": "H on metal", "hydrogen": [{"nearest_O_Å": 2.485, "its_metals": "In at 1.76 Å (4 O), Zn at 1.79 Å (4 O)", "Bader_charge_e": -0.44}], "trapped_electrons": {"of_the_highest_filled_level": "In with 3 O has 24% (and gains 0.78 e), In with 4 O has 11% (and gains 0.36 e)", "closest_of_those_metals": "In–In at 2.83 Å, against 3.15 in the perfect film"}, "from_the_chosen_site_Å": 1.64, "film's_change": {"furthest_move": "O by 1.19 Å", "move_over_0.5_Å": "2 O and 1 In", "bonds_broken": "3 In–O", "bonds_made": "2 In–O"}, "atoms_within_3.5_Å_xyz": "H 0.00 0.00 0.00; In 0.91 1.12 1.01; Zn -1.68 -0.25 -0.56; O -0.69 -1.22 -2.05; O -1.88 -1.13 1.34; O 2.48 -0.49 1.01; Zn -0.38 -2.46 1.16; In 0.65 0.27 -2.77; O -2.64 1.31 -0.01; Zn 2.42 -1.86 -0.42; O -0.49 2.54 1.67; O 0.95 -3.06 -0.08; O 0.70 0.59 3.09", "H's_wavenumbers_cm⁻¹": [1738, 767, 557], "trapped_electrons'_Kohn–Sham_level_eV": {"r²SCAN": -0.16, "HSE06": -0.74, "DD-PBE0": -1.37, "HISS": -1.29, "HSE06, relaxed": -0.78}, "formation_energy_eV": {"r²SCAN": 4.93, "HSE06": 4.48, "DD-PBE0": 4.2, "HISS": 4.39, "HSE06, relaxed": 4.44}, "of_which_the_images'_correction_in_r²SCAN_eV": 0.06, "to_add_for_a_free_energy_eV": {"for its O, against 0.2 bar of O₂": {"100 °C": -0.39}, "for its H, against 0.05 bar of H₂": {"100 °C": 0.3}, "note": "Those two gases can't be in equilibrium together. In H₂, water sets a far lower potential for O, which wasn't calculated."}}], "level_(+1/−1)_from_the_conduction_edge_eV": {"r²SCAN": 1.18, "HSE06": 0.98, "DD-PBE0": 0.69, "HISS": 0.64, "HSE06, relaxed": 0.94}, "that_level_with_the_lower_forms_one_hop_away_eV": {"r²SCAN": 1.26, "HSE06": 1.12, "DD-PBE0": 0.82, "HISS": 0.73, "HSE06, relaxed": 1.09}, "stable_charge_at_the_conduction_edge,_before_any_hop": {"r²SCAN": "+1", "HSE06": "+1", "DD-PBE0": "+1", "HISS": "+1", "HSE06, relaxed": "+1"}, "those_methods_agree_on_it": true, "notes": ["At charge 0, the form given is a separate and much higher structure, and not the lowest charge's form with one electron fewer, so no level is taken from it.", "At charge −1, in r²SCAN, the highest filled level lies over the conduction edge or within 0.3 eV of it, so in a larger cell the band may take its electrons."], "note_on_the_runs": "A run of rough relaxations has up to four, with the time of all and the steps of the longest.", "run_times": ["rough r²SCAN relaxations of a search, in our DFT code, 56 runs (168 atoms): 55 to 2,461 s each on 4 vCPUs (AMD EPYC, AMD EPYC 9755, Intel Xeon).", "relaxations with a learned potential, and not DFT, 2 runs (168 atoms): 6 to 8 s each on one shared H100.", "r²SCAN relaxation and single point, in our DFT code, 7 runs (168 atoms): 149 to 571 s each on 8 vCPUs (AMD EPYC, AMD EPYC 9755, Intel Xeon).", "single points in HSE06, DD-PBE0, HISS, with the search for lower states, in our DFT code, 3 runs (168 atoms): 53 to 96 s each on one H100.", "HSE06 relaxation and single point, in our DFT code, 3 runs (168 atoms): 24 to 82 s each on one H100.", "rough r²SCAN relaxations of a search, in our DFT code (168 atoms): 63 s on 8 vCPUs (AMD EPYC).", "single points in HSE06, DD-PBE0, HISS, with the search for lower states, in our DFT code, 2 runs (168 atoms): 38 to 40 s each on one H200.", "HSE06 relaxation and single point, in our DFT code, 2 runs (168 atoms): 24 to 29 s each on one H200.", "r²SCAN force constants by finite differences, in our DFT code, 3 runs (168 atoms): 160 to 357 s each on 8 vCPUs (AMD EPYC, AMD EPYC 9755).", "the molecule O₂ in each method, in our DFT code (2 atoms): 246 s on 8 vCPUs (AMD EPYC).", "the molecule H₂ in each method, in our DFT code (2 atoms): 141 s on 8 vCPUs (AMD EPYC).", "single points in r²SCAN, HSE06, DD-PBE0, HISS, with the search for lower states, in our DFT code (168 atoms): 136 s on one H200.", "single points in HSE06, with the search for lower states, in our DFT code (168 atoms): 44 s on one H200."]}